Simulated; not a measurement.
{"formula": "LaPtAuSn2", "space_group": "P2_1/m", "property": "plasma frequency and Fermi velocity", "method": {"name": "r²SCAN", "program": "The DFT code and BoltzTraP2 26.3.1", "known_error": "In our tests on 28 metals, its plasma frequencies missed the measured ones by 13% in the median and were mostly too high, most of all in the magnets Fe and FeSn, at 1.7 and 2.6 times the measured."}, "notes": ["BoltzTraP2 interpolated the bands from 646 irreducible k-points. The sums over the Fermi surface are at 300 K, without spin–orbit coupling. The plasma frequency is Drude's, unscreened. All electrons are taken to have one mean free path λ, which isn't calculated. Correlations that make electrons heavier are left out."], "structure": {"cell": {"a": 4.667, "b": 4.652, "c": 10.795, "beta": 90.69}, "sites": [["La", "2e", 0.2389, 0.25, 0.2479], ["Pt", "2e", 0.2509, 0.25, 0.6212], ["Au", "2e", 0.78, 0.25, 0.0006], ["Sn", "2e", 0.278, 0.25, 0.8626], ["Sn", "2e", 0.7482, 0.25, 0.5003]], "relaxed_in": "r²SCAN", "starting_structure": "a calculated one from the Open Quantum Materials Database"}, "values": {"plasma_frequency_eV": 4.79, "rms_fermi_velocity_1e5_m_per_s": 7.56, "resistivity_times_mean_free_path_1e-16_ohm_m2": 16.9, "lowest_plasma_frequency_eV": 3.81, "highest_plasma_frequency_eV": 5.27, "resistivity_times_mean_free_path_along_best_axis_1e-16_ohm_m2": 14.0, "resistivity_times_mean_free_path_along_worst_axis_1e-16_ohm_m2": 26.5}, "ground_state": {"method": "r²SCAN", "program": "dft", "energy_above_hull_meV_per_atom": 0, "magnetic_order": "none"}, "notes_on_the_results": {"notes": ["The plasma frequency is 5.27 eV along b, 5.16 along a and 3.81 along c, with a root mean square of 4.79. On their own k-mesh, these sums have 0.36 states per eV and atom at the Fermi level.", "The resistivity times λ is 14.0 × 10⁻¹⁶ Ω m² along b, 14.6 along a and 26.5 along c, with a harmonic mean of 16.9."]}, "run_times": {"this_property": ["r²SCAN single point with band energies, 5 runs (10 atoms, 196 k-points): from 11 s (bands at 88 k-points) to 31 s (bands at 646 k-points) on 16 vCPUs (AMD EPYC), summing to 1.9 min.", "BoltzTraP2, band interpolation and Boltzmann transport, 3 runs (10 atoms, 5 bands): from 4 s (88 irreducible k-points) to 7 s (646 irreducible k-points) on 4 vCPUs (AMD EPYC), summing to 15 s.", "Together these used 31 vCPU-minutes."]}}